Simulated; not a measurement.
{"formula": "NiMoO(PO4)2", "space_group": "Pnma", "property": "effective masses", "method": {"name": "r²SCAN+U without spin–orbit coupling or phonons, as the bare bands' conductivity masses, averaged over each edge's carriers at 300 K", "program": "The DFT code and BoltzTraP2 26.3.1"}, "notes": ["A carrier's mass is the harmonic mean over directions.", "The distance to the next band is the least at one k-point, among the states within 0.1 eV of the edge.", "A density-of-states mass is that of one band with both spins which would hold as many carriers.", "The moments are held in their order, which a real crystal may have lost at 300 K. Another order, even of nearly the same energy, can halve or double a heavy mass.", "Values are capped at 50 mₑ. A heavier mass is only rough, and the interpolation's noise can make it far too light.", "These masses can depend strongly on the U, and with the same U two codes differed by a quarter in one of our tests. Real carriers in such a crystal may hop as small polarons, which are left out.", "Coordinates of k are in the reciprocal axes of the conventional cell.", "The remaining notes are on the crystal's structure and ground state.", "In our tests on oxides of divalent Mn or Ni, the gap in r²SCAN with a U was mostly too narrow, by up to 1.8 eV.", "r²SCAN+U can choose the wrong magnetic order, or give one to a crystal that really has none."], "caution": "Some of these results are doubtful; see the notes after them.", "values": {"electron_mass_mₑ": 4.3, "electron_masses_by_direction_mₑ": {"along b": 1.6, "along a": 15, "along c": 44}, "electron_density_of_states_mass_mₑ": 6.6, "effective_density_of_conduction_states_at_300_K_per_cm3": 4.3e+20, "conduction_bottom_at": "near k = (0, 0.33, 0)", "distance_to_the_next_conduction_band_of_its_spin_eV": 0.0, "distance_to_the_conduction_bottom_of_the_other_spin_eV": 0.1, "hole_mass_mₑ": 4.7, "hole_masses_by_direction_mₑ": {"along b": 2.0, "along a": 9.1, "along c": "over 50"}, "hole_density_of_states_mass_mₑ": 5.0, "effective_density_of_valence_states_at_300_K_per_cm3": 2.8e+20, "valence_top_at": "Γ", "distance_to_the_next_valence_band_of_its_spin_eV": 0.0, "distance_to_the_valence_top_of_the_other_spin_eV": 0.2}, "structure": {"cell": {"a": 13.839, "b": 6.343, "c": 7.721}, "sites": [["Ni", "4a", 0, 0, 0], ["Mo", "4c", 0.1291, 0.25, 0.3582], ["P", "4c", 0.3232, 0.25, 0.3691], ["P", "4c", 0.439, 0.25, 0.8444], ["O", "4c", 0.0255, 0.25, 0.5321], ["O", "4c", 0.0644, 0.25, 0.1632], ["O", "4c", 0.2411, 0.25, 0.5145], ["O", "4c", 0.2452, 0.25, 0.2157], ["O", "4c", 0.4692, 0.25, 0.6562], ["O", "8d", 0.1234, 0.555, 0.3824], ["O", "8d", 0.1201, 0.5486, 0.8684]], "relaxed_in": "r²SCAN+U (U = 2.4 eV on Ni and 2.7 eV on Mo)", "starting_structure": "a calculated one from the Materials Project"}, "ground_state": {"method": "r²SCAN+U", "program": "dft", "energy_above_hull_meV_per_atom": 66, "magnetic_order": "ferromagnetic", "kind_of_order_is_decided_in_this_method": false}, "notes_on_the_results": {"notes": ["Holes, whose edge lies at Γ: 1.99 mₑ along b, 9.08 along a and 51 along c, with a harmonic mean of 4.74. Their density-of-states mass, that of one band with both spins which would hold as many carriers as all their valleys do, is 5.03 mₑ. At the edge's own wavevector, the next band of its spin lies 0.08 eV lower. Among the states within 0.1 eV of the edge, that vertical distance falls to zero. The other spin's edge lies about 0.20 eV lower.", "A check of the slopes at some points suggests that the interpolation makes the electrons about 13% too heavy.", "The remaining notes are on the crystal's structure and ground state.", "The magnetic order is undecided, since the lowest states are too close to rank with confidence."], "on_the_method": {"known_error": "We have no test on magnets or on bands as narrow as its electrons' and holes', whose masses depend strongly on the functional and the U, and whose real carriers often hop as small polarons."}}, "run_times": {"this_property": ["r²SCAN+U single point with band energies, 11 runs (52 atoms, 72 k-points, spin-polarised): from 42 s (bands at 2 k-points) to 4.1 min (bands at 160 k-points) on 16 vCPUs, summing to 31 min.", "BoltzTraP2, band interpolation and Boltzmann transport (52 atoms, 20 bands, 628 irreducible k-points): 11 s on 4 vCPUs (AMD EPYC).", "Together these used 8.3 vCPU-hours."]}}